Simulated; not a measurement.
{"formula": "Ca2NiPt4Sn3", "space_group": "P-4m2", "property": "Bader charges", "method": {"name": "r²SCAN, with Bader's analysis of the density", "program": "our DFT code", "known_error": "In our tests on over 100 crystals, our DFT code's and VASP's mean charges of an element differed by 0.01 e in the median, and by about 0.3 e at most, in perchlorates, where our DFT code's match a calculation with all the electrons."}, "notes": ["Sites are numbered by element in the order of the structure's list, and are given only where an element's atoms differ by 0.05 e or more.", "A Bader charge is not an oxidation state: in a salt it's usually smaller, and in an alloy it also counts how the atoms share the space.", "Our own script averages the atoms' charges, and gives any maximum of the density on a bond between two like atoms of a non-metal or metalloid to those atoms.", "Electrons between the atoms, as in an electride, count as an atom's unless the density has a maximum there.", "The values leave out spin–orbit coupling."], "structure": {"cell": {"a": 4.151, "c": 11.844}, "sites": [["Ca", "2g", 0, 0.5, 0.2277], ["Ni", "1a", 0, 0, 0], ["Pt", "1c", 0.5, 0.5, 0.5], ["Pt", "1d", 0, 0, 0.5], ["Pt", "2g", 0, 0.5, 0.861], ["Sn", "1b", 0.5, 0.5, 0], ["Sn", "2g", 0, 0.5, 0.6412]], "relaxed_in": "r²SCAN", "starting_structure": "a calculated one from the Alexandria database"}, "values": {"mean_charges_e": {"Ca": 1.44, "Ni": 0.02, "Pt": -1.12, "Sn": 0.53}, "charges_of_unlike_sites_e": {"Pt1": -0.82, "Pt2": -0.82, "Pt3": -1.42, "Sn1": 0.59, "Sn2": 0.5}, "mean_basin_volumes_Å3": {"Ca": 13.8, "Ni": 14.6, "Pt": 25.1, "Sn": 20.5}}, "ground_state": {"method": "r²SCAN", "program": "our DFT code", "energy_above_hull_meV_per_atom": 97, "magnetic_order": "none"}, "run_times": {"this_property": ["Our DFT code, r²SCAN single point with Bader charges (10 atoms, 432 k-points): 1.7 min on 4 vCPUs (Intel Xeon)."]}}